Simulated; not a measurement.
{"conductor": "Mo (bcc)", "grain_boundary": "asymmetric 40.5° boundary (5 -14 3)/(-5 -13 6) (Σ23)", "guest": "C", "series": ["One C atom in each repeat of the asymmetric 40.5° boundary (5 -14 3)/(-5 -13 6) (Σ23) of Mo (bcc)"], "method_of_the_energies": "Plane-wave PAW DFT in our DFT code, at 0 K, without vibrations or spin–orbit coupling. The periodic cell has 288 atoms, and two boundaries about 15 Å apart, which an inversion makes alike. r²SCAN relaxed its atoms (to 0.015 eV/Å, on a coarser mesh, and without the program's test for saddles) and its third vector. The energies are single points on a mesh of 14 k-points in the whole zone, in a single layer along the normal, with a Gaussian smearing of 0.15 eV extrapolated to none, and with the search for lower electronic states on. Those in PBEsol and RPBE are on r²SCAN's structures, scaled evenly to each method's own bulk volume. The plane waves fade out smoothly around 540 eV in r²SCAN, 510 eV in PBEsol and 510 eV in RPBE. The segregation energy is the cost of moving the guest to the boundary from the perfect crystal, so a negative one favours the boundary. In the perfect crystal the guest has the lowest of 2 forms that r²SCAN relaxed, in holes that a learned potential proposed or in an atom's place. That cell is fixed, and has 144 sites and 64 k-points. Any of the host's atoms that are gained or lost count at the bulk's energy. The clean boundary has the same cutoffs and k-points.", "method_of_the_resistance": "Landauer transmission at zero bias between two semi-infinite perfect crystals, from plane-wave PAW DFT in our DFT code, in r²SCAN, PBEsol and LAK (the meta-GGA of Lebeda, Aschebrock and Kümmel), all on one structure. The junction's potential comes from a slab of 433 atoms, with about 15 Å or more of each crystal, k-points that span 38 Å or more, a Gaussian smearing of 0.1 eV and no search for lower electronic states. Each crystal's potential comes from a bulk run of its own. The plane waves fade out smoothly around 540 eV in r²SCAN, 510 eV in PBEsol and 570 eV in LAK. The conductance per area, G, is averaged over the electrons' energies at 300 K, with the atoms at rest, and is summed over 42 inequivalent k-points in r²SCAN, on a fixed mesh of 10×8. With G₁ and G₂ the perfect crystals' ballistic conductances, the specific resistance is 1/G − (1/G₁ + 1/G₂)/2, a formula that takes the arriving electrons' directions to be randomised. 1 fΩ m² is 10⁻¹⁵ Ω m². The junction is one boundary of the periodic cell, cut midway to the next on each side, and not relaxed again. The program's second, refined self-consistent run was left out.", "structure_found_by": "The clean boundary is the lowest that r²SCAN relaxed after a search on learned potentials. The learned potential PET-MAD relaxed one C atom in each of 262 of the boundary's holes, which gave 82 unlike sites that lie within 4 Å of its plane and beside a disturbed atom. This series takes that potential's three lowest, and others spread evenly over its ranks. This one was number 69 from the lowest, and r²SCAN relaxed it, with no annealing. The guests repeat with the cell.", "tests": "For three lone O and C atoms at such boundaries in Ru and Cu, finer meshes at the boundary changed the segregation energy by at most 0.025 eV (2.5%). A finer sum over k-points, with 15 Å of each crystal in place of 11, changed the added resistance by at most 3% of itself. Thicker grains weren't tested with a guest. Without one, grains about 1.7 times as thick changed the resistance by 7% in MoSi2, by 4% in Cu and by under 2% in seven other conductors. On 15 ordered grain boundaries in 11 conductors, 25 Å of each crystal in the slab changed the resistance by at most 0.5%. As a second code, SIESTA with TBtrans repeated 21 of our smaller general boundaries and faults in PBEsol, on the same structures and by the same formula. Of those, 9 had guests, and all were drawn at random. Our DFT code's whole resistance differed from SIESTA's by a median 0.9%, and by at most 19%.", "lab_check": "We found no usable measurement of what a known amount of an impurity adds to a boundary's resistance. On elemental metals' clean boundaries this method missed its lab check, as in earlier studies, since real polycrystals resisted up to several times as much. These energies haven't been compared with measurements.", "geometry": {"chosen": "At random, from the boundaries with unlike planes on the two sides that fit a small periodic cell, are turned by over 15° and lie over 10° from a symmetric one, leaving out those near Σ3 to Σ11. It stands for a general boundary, but isn't a draw from a real film's.", "lower grain": {"plane": "(5 -14 3)", "along_x": "[-1 -1 -3]"}, "upper grain": {"plane": "(-5 -13 6)", "along_x": "[-1 -1 -3]"}, "disorientation_deg": 40.5, "that_smallest_equivalent_rotation's_axis_from_the_boundary's_normal_deg": 90, "sigma": 23, "largest_strain_of_either_grain_in_the_plane_percent": 0.0, "r²SCAN_lattice_constants_A": [3.151, 3.151, 3.151]}, "guests_per_nm2": 0.66, "segregation_energy_eV": {"r²SCAN": -0.17, "PBEsol": -0.16, "RPBE": -0.16}, "resistance": {"r²SCAN": {"specific_resistance_fOhm_m2": 0.961, "conductance_per_fOhm_m2": 0.5612, "perfect_crystal's_ballistic_conductance_per_fOhm_m2": {"lower grain": 1.23, "upper grain": 1.21}, "percent_of_channels_reflected": {"lower grain": 54.3, "upper grain": 53.6}, "percent_that_must_reflect_for_want_of_a_channel_at_the_same_wavevector_of_this_cell": {"lower grain": 4.0, "upper grain": 3.0}, "change_in_the_resistance_on_every_other_k_point_percent": 0.9}, "PBEsol": {"specific_resistance_fOhm_m2": 0.923, "conductance_per_fOhm_m2": 0.5816, "perfect_crystal's_ballistic_conductance_per_fOhm_m2": {"lower grain": 1.26, "upper grain": 1.25}, "percent_of_channels_reflected": {"lower grain": 54.0, "upper grain": 53.4}, "percent_that_must_reflect_for_want_of_a_channel_at_the_same_wavevector_of_this_cell": {"lower grain": 4.0, "upper grain": 3.0}, "change_in_the_resistance_on_every_other_k_point_percent": 0.1}, "LAK": {"specific_resistance_fOhm_m2": 1.01, "conductance_per_fOhm_m2": 0.536, "perfect_crystal's_ballistic_conductance_per_fOhm_m2": {"lower grain": 1.18, "upper grain": 1.16}, "percent_of_channels_reflected": {"lower grain": 54.7, "upper grain": 53.9}, "percent_that_must_reflect_for_want_of_a_channel_at_the_same_wavevector_of_this_cell": {"lower grain": 4.0, "upper grain": 3.0}, "change_in_the_resistance_on_every_other_k_point_percent": 1.1}}, "its_range_across_methods_as_percent_of_their_mean": 9.2, "resistivity_that_one_such_boundary_across_a_line_every_10_nm_would_add_uOhm_cm": {"r²SCAN": 9.61, "PBEsol": 9.23, "LAK": 10.1}, "the_clean_boundary": {"r²SCAN_energy_J_m2": 2.13, "specific_resistance_fOhm_m2": {"r²SCAN": 0.928, "PBEsol": 0.891, "LAK": 0.975}}, "added_resistance": {"fOhm_m2": {"r²SCAN": 0.033, "PBEsol": 0.032, "LAK": 0.037}, "as_percent_of_the_clean": {"r²SCAN": 3.6, "PBEsol": 3.6, "LAK": 3.8}, "agreement": "Every method has the resistance rise.", "fOhm_m2_on_every_other_k_point": {"r²SCAN": 0.032, "PBEsol": 0.03, "LAK": 0.039}}, "the_boundary": {"about": "In r²SCAN, against the perfect crystal with as many atoms. An atom is disturbed if its dozen or so nearest neighbours lie, as a root mean square, over 0.27 Å from their places on either side. Those counts, the distances and the holes are of the host's atoms alone. A guest's neighbours reach to 1.25 times its shortest bond to another element, allowing for the atoms' sizes.", "guests": [{"height_over_the_boundary's_plane_A": -3.3, "neighbours_A": [["Mo", 1.94], ["Mo", 1.96], ["Mo", 2.15], ["Mo", 2.17], ["Mo", 2.2], ["Mo", 2.2]], "Voronoi_volume_A3": 9.3, "Bader_charge_e": -1.55}], "the_guest_in_the_bulk": {"sort": "an added atom", "neighbours_A": [["Mo", 1.95], ["Mo", 1.95], ["Mo", 2.18], ["Mo", 2.18], ["Mo", 2.18], ["Mo", 2.18]], "Voronoi_volume_A3": 9.2, "Bader_charge_e": -1.56}, "farthest_that_a_host_atom_moved_A": 0.39, "with_the_guests": {"repeat's_area_A2": 150.6, "excess_volume_A3_per_A2": 0.26, "disturbed_atoms_per_nm2": 35.9, "thickness_of_their_layer_A": 6.6, "change_in_pairs_within_3.8_A_per_nm2": {"Mo–Mo": -11.3}, "shortest_distances_A": {"Mo–Mo": {"here": 2.42, "in_the_bulk": 2.73}}, "roomiest_hole's_distance_to_its_atoms_A": {"here": 2.15, "in_the_bulk": 1.76}}, "clean": {"repeat's_area_A2": 150.6, "excess_volume_A3_per_A2": 0.23, "disturbed_atoms_per_nm2": 34.5, "thickness_of_their_layer_A": 5.6, "change_in_pairs_within_3.8_A_per_nm2": {"Mo–Mo": -10.6}, "shortest_distances_A": {"Mo–Mo": {"here": 2.42, "in_the_bulk": 2.73}}, "roomiest_hole's_distance_to_its_atoms_A": {"here": 2.12, "in_the_bulk": 1.76}}}, "structure": {"repeat_in_the_plane_A": [[10.4499, 0.0, 0.0], [0.95, 14.4074, 0.0]], "lower_crystal": {"fills_the_heights_below_A": 0.0, "vectors_A": [[-5.225, 0.0, 0.0], [-0.95, -14.4074, 0.0], [0.475, -5.1992, 0.2078]], "atoms_A": [["Mo", 5.462, 9.803, -0.104]]}, "atoms_between_A": [["Mo", 5.922, 4.619, 0.049], ["Mo", 0.697, 4.615, 0.071], ["Mo", 7.365, 13.815, 0.322], ["Mo", 2.149, 13.805, 0.336], ["Mo", 2.613, 8.605, 0.523], ["Mo", 7.84, 8.616, 0.538], ["Mo", 8.302, 3.429, 0.697], ["Mo", 3.083, 3.416, 0.701], ["Mo", 9.752, 12.624, 0.946], ["Mo", 4.524, 12.604, 0.975], ["Mo", 10.209, 7.419, 1.154], ["Mo", 4.982, 7.415, 1.154], ["Mo", 5.457, 2.238, 1.312], ["Mo", 0.233, 2.238, 1.325], ["Mo", 1.674, 11.424, 1.584], ["Mo", 6.907, 11.428, 1.601], ["Mo", 2.117, 6.224, 1.758], ["Mo", 7.344, 6.253, 1.769], ["Mo", 7.842, 1.043, 1.945], ["Mo", 2.623, 1.024, 1.956], ["Mo", 9.284, 10.237, 2.19], ["Mo", 4.009, 10.22, 2.225], ["Mo", 4.503, 5.044, 2.374], ["Mo", 9.717, 5.059, 2.387], ["Mo", 11.17, 14.26, 2.575], ["Mo", 5.939, 14.248, 2.58], ["Mo", 1.176, 9.033, 2.859], ["Mo", 6.414, 9.07, 2.906], ["Mo", 6.867, 3.868, 2.953], ["Mo", 1.645, 3.852, 2.96], ["Mo", 8.346, 13.101, 3.227], ["Mo", 3.113, 13.046, 3.263], ["Mo", 3.496, 7.819, 3.411], ["Mo", 8.769, 7.878, 3.452], ["Mo", 4.043, 2.658, 3.586], ["Mo", 9.263, 2.672, 3.585], ["Mo", 10.726, 11.897, 3.846], ["Mo", 5.45, 11.824, 3.894], ["Mo", 0.694, 6.641, 4.07], ["Mo", 5.905, 6.643, 4.072], ["Mo", 6.421, 1.483, 4.206], ["Mo", 1.204, 1.473, 4.206], ["Mo", 2.549, 10.696, 4.515], ["Mo", 8.144, 10.852, 4.531], ["Mo", 3.027, 5.449, 4.663], ["Mo", 8.255, 5.483, 4.664], ["C", 6.391, 10.07, 4.828], ["Mo", 3.603, 0.243, 4.857], ["Mo", 8.822, 0.279, 4.863], ["Mo", 10.239, 9.469, 5.155], ["Mo", 4.608, 9.35, 5.203], ["Mo", 5.449, 4.262, 5.281], ["Mo", 10.668, 4.267, 5.287], ["Mo", 6.901, 13.511, 5.45], ["Mo", 1.663, 13.512, 5.453], ["Mo", 7.821, 3.121, 5.768], ["Mo", 2.606, 3.1, 5.775], ["Mo", 7.28, 8.303, 5.794], ["Mo", 2.016, 8.209, 5.877], ["Mo", 9.697, 7.064, 6.232], ["Mo", 4.475, 6.992, 6.245], ["Mo", 3.942, 12.384, 6.42], ["Mo", 9.206, 12.422, 6.464], ["Mo", 10.183, 1.885, 6.465], ["Mo", 4.96, 1.869, 6.47], ["Mo", 6.235, 11.11, 6.702], ["Mo", 1.025, 11.135, 6.761], ["Mo", 2.258, 0.807, 7.129], ["Mo", 6.791, 5.908, 7.146], ["Mo", 1.545, 5.881, 7.148], ["Mo", 7.462, 0.844, 7.15], ["Mo", 8.789, 9.842, 7.395], ["Mo", 3.514, 9.864, 7.455], ["Mo", 9.097, 4.56, 7.555], ["Mo", 3.87, 4.543, 7.564], ["Mo", 6.015, 13.891, 7.779], ["Mo", 11.269, 13.975, 7.804], ["Mo", 6.627, 3.196, 8.025], ["Mo", 1.402, 3.16, 8.037], ["Mo", 0.729, 8.987, 8.294], ["Mo", 5.967, 9.04, 8.349], ["Mo", 9.414, 6.927, 8.678], ["Mo", 4.199, 6.941, 8.692], ["Mo", 7.474, 11.646, 8.937], ["Mo", 2.222, 11.681, 8.962], ["Mo", 4.024, 1.957, 9.195], ["Mo", 9.242, 1.963, 9.205], ["Mo", 8.776, 13.911, 9.21], ["Mo", 3.557, 13.921, 9.219], ["Mo", 10.619, 4.421, 9.702], ["Mo", 5.391, 4.424, 9.707], ["Mo", 6.8, 6.637, 9.829], ["Mo", 1.576, 6.634, 9.835], ["Mo", 9.831, 11.162, 9.918], ["Mo", 4.611, 11.171, 9.932], ["Mo", 8.298, 8.884, 9.955], ["Mo", 3.063, 8.892, 9.964], ["Mo", 5.977, 13.518, 10.384], ["Mo", 6.4, 1.477, 10.386], ["Mo", 11.194, 13.524, 10.39], ["Mo", 1.176, 1.481, 10.401], ["Mo", 2.605, 3.78, 10.7], ["Mo", 7.828, 3.784, 10.7], ["Mo", 9.196, 6.091, 11.101], ["Mo", 3.969, 6.094, 11.102], ["Mo", 10.657, 8.414, 11.189], ["Mo", 5.432, 8.417, 11.193], ["Mo", 6.902, 10.675, 11.321], ["Mo", 1.677, 10.681, 11.335], ["Mo", 8.336, 13.022, 11.593], ["Mo", 3.114, 13.028, 11.599], ["Mo", 8.787, 0.972, 11.74], ["Mo", 3.565, 0.975, 11.743], ["Mo", 10.195, 3.255, 12.033], ["Mo", 4.971, 3.254, 12.034], ["Mo", 1.169, 5.597, 12.293], ["Mo", 6.394, 5.598, 12.294], ["Mo", 7.817, 7.908, 12.468], ["Mo", 2.593, 7.909, 12.471], ["Mo", 9.271, 10.224, 12.587], ["Mo", 4.046, 10.227, 12.59], ["Mo", 5.468, 12.525, 12.775], ["Mo", 10.691, 12.524, 12.777], ["Mo", 5.946, 0.462, 13.0], ["Mo", 0.72, 0.464, 13.002], ["Mo", 7.342, 2.756, 13.207], ["Mo", 2.118, 2.758, 13.21], ["Mo", 8.765, 5.066, 13.5], ["Mo", 3.54, 5.068, 13.501], ["Mo", 10.189, 7.406, 13.701], ["Mo", 4.964, 7.406, 13.702], ["Mo", 6.405, 9.717, 13.862], ["Mo", 1.18, 9.717, 13.863], ["Mo", 7.843, 12.033, 14.032], ["Mo", 2.619, 12.035, 14.036], ["Mo", 9.274, 14.374, 14.259], ["Mo", 4.052, 14.375, 14.261], ["Mo", 9.726, 2.259, 14.493], ["Mo", 4.502, 2.261, 14.493], ["Mo", 0.697, 4.574, 14.742], ["Mo", 5.923, 4.575, 14.743], ["Mo", 2.122, 6.897, 14.95], ["Mo", 7.346, 6.897, 14.95], ["Mo", 8.777, 9.213, 15.114], ["Mo", 3.553, 9.214, 15.117]], "upper_crystal": {"fills_the_heights_above_A": 15.22, "vectors_A": [[-5.225, 0.0, 0.0], [-0.95, -14.4074, 0.0], [1.425, 2.3177, 0.2078]], "atoms_A": [["Mo", 8.777, 9.214, 15.116]]}}, "run_times": ["relaxations of the guest in the boundary's holes, on the learned potential PET-MAD (288 atoms): 974 s on 32 vCPUs (AMD EPYC).", "r²SCAN relaxation of the boundary with its guest, in our DFT code (288 atoms): 22 s on one H200.", "r²SCAN single points of the grains' perfect crystals, in our DFT code, 2 runs (1 atoms): 8 to 12 s each on one H200.", "r²SCAN relaxation of the clean boundary, in our DFT code (286 atoms): 16 s on one H200.", "relaxations of the guest in the perfect crystal's holes, on the learned potential PET-MAD (145 atoms): 44 s on 32 vCPUs (AMD EPYC).", "r²SCAN relaxation of the guest in the perfect crystal, in our DFT code, 2 runs (144 to 145 atoms): 14 to 24 s each on one H200.", "r²SCAN single point of the perfect supercell, in our DFT code, 2 runs (144 atoms): 8 to 79 s each on one H200.", "r²SCAN single point of the guest in the perfect crystal, in our DFT code (145 atoms): 89 s on one H200.", "PBEsol relaxation of the bulk, in our DFT code (1 atoms): 7 s on 16 vCPUs (AMD EPYC).", "PBEsol single point of the guest in the perfect crystal, in our DFT code (145 atoms): 55 s on one H200.", "PBEsol single point of the perfect supercell, in our DFT code (144 atoms): 38 s on one H200.", "RPBE relaxation of the bulk, in our DFT code (1 atoms): 9 s on 16 vCPUs (AMD EPYC).", "RPBE single point of the guest in the perfect crystal, in our DFT code (145 atoms): 60 s on one H100.", "RPBE single point of the perfect supercell, in our DFT code (144 atoms): 38 s on one H200.", "r²SCAN single point of the bicrystal with its guests, in our DFT code (288 atoms): 184 s on one H100.", "PBEsol single point of the bicrystal with its guests, in our DFT code (288 atoms): 105 s on one H200.", "PBEsol single points of the grains' perfect crystals, in our DFT code (1 atoms): 18 s on one H200.", "RPBE single point of the bicrystal with its guests, in our DFT code (288 atoms): 83 s on one H200.", "RPBE single points of the grains' perfect crystals, in our DFT code (1 atoms): 10 s on one H200.", "r²SCAN single point of the bicrystal, in our DFT code (286 atoms): 163 s on one H200.", "PBEsol single point of the bicrystal, in our DFT code (286 atoms): 86 s on one H200.", "RPBE single point of the bicrystal, in our DFT code (286 atoms): 91 s on one H200.", "r²SCAN transmission in our DFT code, 2 runs (432 to 433 atoms): 543 to 554 s each on one H200.", "PBEsol transmission in our DFT code, 2 runs (432 to 433 atoms): 530 to 567 s each on one H200.", "LAK transmission in our DFT code, 2 runs (432 to 433 atoms): 610 to 620 s each on one H200.", "r²SCAN relaxation of the boundary with its guests taken out again, in our DFT code (286 atoms): 27 s on one H200."]}